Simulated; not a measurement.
{"formula": "GaAlP2", "space_group": "R3m", "property": "electronic permittivity and Born charges", "method": {"name": "HSE06 perturbation theory, with the ions held, on the structure from r²SCAN", "program": "dft", "known_error": "In our tests of HSE06 on 19 crystals without moments, the electronic permittivity was typically 2% from the measured one, and at worst 35% too low."}, "notes": ["The indices and the reflectance, at normal incidence, hold well below the gap and above the vibrations, and the polarisability is by Clausius and Mossotti's relation. A single permittivity is a mean over directions, and the single index and the reflectance follow from the mean electronic permittivity. The principal indices are listed lowest first, and the birefringence is their spread.", "Tensors have x along a and y in the plane of a and b, and a Born tensor is that of the atom at its site's listed position, with a row for each direction of the field. An element's sites are numbered in the structure's order.", "The structure's stability wasn't tested in HSE06.", "The remaining notes are on the crystal's structure and ground state.", "The gap in r²SCAN is typically 20 to 30% too narrow, by our tests."], "values": {"electronic_permittivity": 8.05, "refractive_index": 2.84, "principal_refractive_indices": [2.834, 2.839, 2.839], "birefringence": 0.005, "reflectance_below_the_gap": 0.229, "electronic_polarisability_Å3_per_formula_unit": 13.7, "electronic_permittivity_tensor": [[8.06, 0, 0], [0, 8.06, 0], [0, 0, 8.03]], "born_charges_e": [{"site": "Ga", "mean": 2.22, "tensor": [[2.25, 0, 0], [0, 2.25, 0], [0, 0, 2.16]]}, {"site": "Al", "mean": 2.24, "tensor": [[2.19, 0, 0], [0, 2.19, 0], [0, 0, 2.32]]}, {"site": "P1", "mean": -2.24, "tensor": [[-2.21, 0, 0], [0, -2.21, 0], [0, 0, -2.31]]}, {"site": "P2", "mean": -2.22, "tensor": [[-2.23, 0, 0], [0, -2.23, 0], [0, 0, -2.18]]}]}, "structure": {"cell": {"a": 3.866, "c": 18.937}, "sites": [["Ga", "3a", 0, 0, 0], ["Al", "3a", 0, 0, 0.4997], ["P", "3a", 0, 0, 0.125], ["P", "3a", 0, 0, 0.6249]], "relaxed_in": "r²SCAN", "starting_structure": "a guess, made by putting other elements into another crystal's structure, and relaxing or resizing it with learned potentials"}, "ground_state": {"method": "r²SCAN", "program": "dft", "energy_above_hull_meV_per_atom": 3, "magnetic_order": "none"}, "run_times": {"this_property": ["HSE06 single point (4 atoms, 64 k-points): 6 s on 16 vCPUs (AMD EPYC).", "HSE06 DFPT permittivity and Born charges with their ground state, 2 runs (4 atoms): 59 s (64 k-points) and 4.5 min (256 k-points, 864-point k-mesh for the field's response in a reduced basis, 3×3×3 k-mesh for the exact exchange in that response) on 16 vCPUs (AMD EPYC).", "Together these used 89 vCPU-minutes."]}}